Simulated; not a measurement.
{"formula": "Ti5Zn2Sn", "space_group": "I4/mmm", "property": "magnetic ground state among collinear orders", "method": {"name": "r²SCAN", "program": "dft", "known_error": "On metals with no moment on V to Ni or in an f shell in our tests, it told rightly whether a magnet has a net moment or is an antiferromagnet in 4 of 7, gave moments to 7 of 18 that have no magnetic order, and made weak magnets' moments several times too large. Its competing phases and elements may have used any of our builds. Put on one zero, their energies agreed within 0.13 meV per atom in nine of ten, but about one magnetic run in fifty ended in another state."}, "notes": ["The moments are spins alone, and a site's is that within a sphere whose radius is about 0.4 of its atom's shortest bond.", "A label such as Ti1 counts that element's sites, in the structure's order.", "The values with spin–orbit coupling rest on a further run, with no atom moved and the spins started along c. All the others leave it out.", "r²SCAN can give a metal moments that are too large, or that the real one lacks, and can choose the wrong order."], "caution": "Some of these results are doubtful; see the notes after them.", "values": {"magnetic_order": "ferrimagnetic", "kind_of_order_is_decided_in_this_method": false, "net_moment_μB_per_formula_unit": 2.63, "magnetisation_T": 0.23, "site_moments_μB": {"Ti1": -0.61, "Ti2": 0.66}, "spin_polarisation_at_fermi_level_percent": -3, "with_spin_orbit": {"sizes_of_spin_moments_μB": {"Ti": 0.66}, "net_spin_moment_μB_per_formula_unit": 2.71}, "without_it_on_the_same_k_points": {"sizes_of_spin_moments_μB": {"Ti": 0.67}, "net_spin_moment_μB_per_formula_unit": 2.72}, "list_of_orders": [{"order": "the ground state's order (spins opposed in none of the Ti2–Ti2 pairs at 2.86 Å, all of the Ti1–Ti2 pairs at 2.99 Å, none of the Ti2–Ti2 pairs at 3.81 Å and none at 4.41 Å)", "energy_meV_per_magnetic_atom": 0}, {"order": "spins opposed in none of the Ti2–Ti2 pairs at 2.86 Å, all of the Ti1–Ti2 pairs at 2.99 Å, all of the Ti2–Ti2 pairs at 3.81 Å and none at 4.41 Å", "energy_meV_per_magnetic_atom": 3.3}, {"order": "spins opposed in half of the Ti2–Ti2 pairs at 2.86 Å, all at 3.81 Å and all at 4.41 Å (0.6 μB on only 4/5 of the Ti)", "energy_meV_per_magnetic_atom": 17.9}]}, "structure": {"cell": {"a": 4.043, "c": 16.431}, "sites": [["Ti", "2a", 0, 0, 0], ["Ti", "8g", 0, 0.5, 0.1342], ["Zn", "4e", 0, 0, 0.2498], ["Sn", "2b", 0, 0, 0.5]], "relaxed_in": "r²SCAN", "starting_structure": "a calculated one from the Alexandria database"}, "ground_state": {"method": "r²SCAN", "program": "dft", "energy_above_hull_meV_per_atom": 25}, "notes_on_the_results": {"notes": ["By their coarse meshes of k-points, the list's energies can be several meV off.", "The polarisation is averaged over about 0.1 eV, and is negative since it favours the minority spin.", "The magnetic order is undecided, since the lowest states are too close to rank with confidence. One of them has opposed spins and no net moment, and the values are for another. Spins are parallel out to 2.86 Å, and opposed in all of the Ti1–Ti2 pairs at 2.99 Å and in none of the Ti2–Ti2 pairs at 3.81 Å.", "This is the lowest state found from 14 collinear starts. The list's distances and energies, per Ti, are from rougher runs with fewer k-points, on the structure relaxed from parallel spins. Some spins of a parallel start turned over by themselves, so there is no relaxed parallel state to compare with. The list leaves out further states, from +18.8 up."]}}